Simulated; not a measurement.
{"formula": "K3LiIrO4", "space_group": "C2/c", "property": "altermagnetism and spin splitting", "method": {"name": "r²SCAN", "program": "dft", "known_error": "Its classing of a given order agreed with a second analysis for all 137 antiferromagnets in our tests, so it is as sure as the calculated order and structure."}, "notes": ["In the calculated order, spins are opposed in all of the Ir–Ir pairs at 5.42 Å and in none at 5.65 Å. The real crystal's pattern can be another.", "The values leave out spin–orbit coupling.", "The remaining notes are on the crystal's structure and ground state.", "With spin–orbit coupling a gap in r²SCAN is usually too narrow, so it needn't be nearer the real one than the gap without.", "The magnetic orders were compared without spin–orbit coupling, which is strong on Ir, and can change which is lowest.", "r²SCAN can choose the wrong magnetic order, or give one to a crystal that really has none."], "caution": "The crystal's structure or ground state is in some doubt; see the notes after the results.", "structure": {"cell": {"a": 10.671, "b": 9.657, "c": 5.876, "beta": 104.23}, "sites": [["K", "4e", 0, 0.0953, 0.25], ["K", "8f", 0.1545, 0.4111, 0.4751], ["Li", "4e", 0, 0.7691, 0.25], ["Ir", "4c", 0.25, 0.25, 0], ["O", "8f", 0.0886, 0.3237, 0.0296], ["O", "8f", 0.1575, 0.1381, 0.7436]], "relaxed_in": "r²SCAN", "starting_structure": "a calculated one from the Materials Project"}, "values": {"is_altermagnet": false, "largest_spin_moment_within_a_sphere_μB": 1.18, "best_other_order_less_best_altermagnet_meV_per_magnetic_atom": -0.8}, "ground_state": {"method": "r²SCAN", "program": "dft", "energy_above_hull_meV_per_atom": 0, "magnetic_order": "antiferromagnetic"}, "notes_on_the_results": {"notes": ["It isn't an altermagnet, since a translation takes one spin's atoms to the other's, which makes the two spins' bands the same at every k-point. Of the orders that were searched, the best altermagnet lies 0.8 meV per Ir higher. That compares the best order of each sort on the structure and k-points of the search's rougher runs, and so leaves out what each gains by relaxing.", "The remaining notes are on the crystal's structure and ground state.", "The ground state's band edges weren't searched for again with spin–orbit coupling, so its gap with that may be too wide.", "Without a U, the gap in r²SCAN of a compound with moments on an open d shell can be several times too narrow."]}}